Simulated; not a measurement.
{"formula": "RbPbCuCl5", "space_group": "C2/c", "property": "electric field gradients and quadrupole couplings", "method": {"name": "r²SCAN+U+rVV10 (U = 3 eV on Cu)", "program": "dft", "known_error": "In our tests on 74 crystals, none a known magnet or with a U, 83 quadrupole couplings lay typically 10% from the measured ones, but small ones can be far off, and in four salts with nearly degenerate d orbitals Fe's Mössbauer splittings were mostly 1.6 to 3 times too large."}, "notes": ["The gradients are for atoms at rest. Vzz is the tensor's principal value of largest size. A coupling is the size of eQVzz/h, for the isotope's tabulated quadrupole moment Q (Stone, IAEA, INDC(NDS)-0833, 2021). A site's number counts its element's sites in the structure's order.", "Spin–orbit coupling is left out, which can move the gradients at and beside Pb. In our tests it moved some heavy elements' by next to nothing, and Bi's in Bi₂Se₃ by over half.", "We haven't compared a gradient at Pb with measurement, so the known error doesn't cover it.", "The gradients are those of the magnetic state, whose order, uneven filling of the orbitals or slight distortion can give a site a gradient or an asymmetry that the structure's symmetry forbids. Where it makes a site's atoms differ, the largest is given. An NQR line leaves out the hyperfine field of that order, which would split it.", "The remaining notes are on the crystal's structure and ground state.", "In our tests on five chlorides and bromides, the gap in r²SCAN with a U was up to 1.5 eV too narrow.", "r²SCAN+U+rVV10 can choose the wrong magnetic order, or give one to a crystal that really has none.", "Where Cu is beyond divalent, the gap and the moments can be false: r²SCAN with a U gave both to LaCuO₃, whose films are paramagnetic metals (Wang et al., arXiv:2504.07369, 2025)."], "caution": "Some of these results are doubtful; see the notes after them.", "structure": {"cell": {"a": 8.243, "b": 12.846, "c": 9.851, "beta": 111.81}, "sites": [["Rb", "4e", 0, 0.3453, 0.25], ["Pb", "4a", 0, 0, 0], ["Cu", "4e", 0, 0.6778, 0.25], ["Cl", "4e", 0, 0.0989, 0.25], ["Cl", "8f", 0.0832, 0.2119, 0.6096], ["Cl", "8f", 0.1408, 0.4354, 0.9311]], "relaxed_in": "r²SCAN+U+rVV10 (U = 3 eV on Cu)", "starting_structure": "a calculated one from the Alexandria database"}, "values": {"sites": {"Rb": {"Vzz_1e21_V_per_m2": 3.58, "asymmetry": 0.91, "isotope": "87Rb", "quadrupole_coupling_size_MHz": 11.6, "highest_NQR_line_MHz": 6.53}, "Pb": {"Vzz_1e21_V_per_m2": -17.7, "asymmetry": 0.44}, "Cu": {"Vzz_1e21_V_per_m2": -16.1, "asymmetry": 0.03, "Vzz_axis": "at 67° to its shortest bond (to Cl)", "isotope": "63Cu", "quadrupole_coupling_size_MHz": 85.9, "highest_NQR_line_MHz": 42.9}, "Cl1": {"Vzz_1e21_V_per_m2": 5.95, "asymmetry": 0.71, "isotope": "35Cl", "quadrupole_coupling_size_MHz": 11.8, "highest_NQR_line_MHz": 6.34}, "Cl2": {"Vzz_1e21_V_per_m2": 12.6, "asymmetry": 0.29, "isotope": "35Cl", "quadrupole_coupling_size_MHz": 24.9, "highest_NQR_line_MHz": 12.6}, "Cl3": {"Vzz_1e21_V_per_m2": 13.3, "asymmetry": 0.33, "isotope": "35Cl", "quadrupole_coupling_size_MHz": 26.3, "highest_NQR_line_MHz": 13.4}}}, "ground_state": {"method": "r²SCAN+U+rVV10", "program": "dft", "energy_above_hull_meV_per_atom": 92, "magnetic_order": "antiferromagnetic"}, "notes_on_the_results": {"notes": ["By Löwdin's projections, Cu's d orbitals hold 9.41 electrons, and dxy + dx²−y² − (dxz + dyz)/2 − dz² is −0.54, with z along the axis of Vzz. These counts move charge from anions to cations, so they compare only between sites with like neighbours, and to about 0.03 electron. A positive imbalance makes Vzz more positive, but uneven p orbitals, which aren't counted, often outweigh it.", "Where the asymmetry is near 1, Vzz's sign and axis say little.", "The remaining notes are on the crystal's structure and ground state.", "The electrons with a U may settle in several states, and this is the lowest that a search found in this cell."]}, "run_times": {"this_property": ["r²SCAN+U+rVV10 single point with electric field gradients (16 atoms, 100 k-points, spin-polarised): 91 s on 16 vCPUs (Intel Xeon).", "r²SCAN+U+rVV10 single point (16 atoms, 100 k-points, spin-polarised): 95 s on 16 vCPUs (Intel Xeon).", "Together these used 50 vCPU-minutes."]}}